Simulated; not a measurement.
{"formula": "Ca2Sb", "space_group": "I4/mmm", "property": "quasiparticle band gap", "method": {"name": "G₀W₀ from HSE06, without phonons or spin–orbit coupling", "program": "dft", "known_error": "In our tests on six crystals whose gaps in r²SCAN are too narrow to start from, G₀W₀ from HSE06 without spin–orbit coupling was 0.1 to 0.5 eV wider than the measured gap."}, "notes": ["Spin–orbit coupling on Sb can narrow the gap by tenths of an eV or more where its p or d states form a band edge, above all a degenerate one.", "The DFT code gives the quasiparticle levels, and our own scripts extrapolate them in plane waves and k-points and interpolate them onto a denser mesh of k-points.", "Coordinates of k are in the reciprocal axes of the conventional cell."], "values": {"band_gap_eV": 0.75, "gap_type": "indirect", "valence_top_at": "near k = (0.33, 0.33, 1)", "conduction_bottom_at": "zone-boundary point k = (0.5, 0.5, 0.5)", "least_direct_gap_eV": 0.96, "least_direct_gap_at": "zone-boundary point k = (0.5, 0.5, 0.5)", "numerical_error_eV": 0.05, "quasiparticle_weight_at_valence_top": 0.74, "quasiparticle_weight_at_conduction_bottom": 0.74, "gap_between_the_same_states_in_HSE06_eV": 0.43, "gap_between_the_same_states_with_bare_exchange_eV": 4.7, "band_gap_with_spin_orbit_eV": null}, "structure": {"cell": {"a": 4.74, "c": 16.645}, "sites": [["Ca", "4c", 0, 0.5, 0], ["Ca", "4e", 0, 0, 0.1752], ["Sb", "4e", 0, 0, 0.3644]], "relaxed_in": "r²SCAN+rVV10", "starting_structure": "a calculated one from the Materials Project"}, "ground_state": {"method": "r²SCAN+rVV10", "program": "dft", "energy_above_hull_meV_per_atom": 0, "band_gap_eV": 0.08, "band_gap_with_spin_orbit_eV": 0.08, "magnetic_order": "none"}, "notes_on_the_results": {"notes": ["On 144 k-points, with the screening and the empty bands cut off at 100 eV, G₀W₀'s gap is an unconverged 0.76 eV. Extrapolating the mesh, from 75 and 144 points, changes that by 0.00 eV. Extrapolating the basis, by runs with harder PAW files and cutoffs of up to 260 eV on a coarser mesh, and by a remainder that is fitted to higher cutoffs in small cells, changes it by −0.01 eV. The numerical error is about ±0.05 eV, mostly from the basis.", "Spin–orbit coupling takes r²SCAN's least direct gap from 0.19 to 0.19 eV, too narrow to rule out an inversion of the bands, so its effect isn't estimated.", "The gap with spin–orbit coupling isn't given. The coupling's effect is taken from r²SCAN's band edges, and without a hybrid the crystal has hardly any gap."]}, "run_times": {"this_property": ["G₀W₀@HSE06 quasiparticle energies with their ground state, 4 runs (6 atoms): from 19 s (75 k-points, 460 bands, 100 eV screening cutoff) to 83 s (16 k-points, 1,821 bands, 260 eV screening cutoff) on 16 vCPUs, summing to 3.5 min.", "G₀W₀@HSE06 quasiparticle energies with their ground state (6 atoms, 144 k-points, 460 bands, 100 eV screening cutoff): 39 s on 60 vCPUs (Intel Xeon).", "G₀W₀@HSE06 quasiparticle energies with their ground state (6 atoms, 16 k-points, 460 bands, 100 eV screening cutoff): 76 s on 4 vCPUs (Intel Xeon).", "r²SCAN+rVV10 single point with band energies (6 atoms, 147 k-points, bands at 30 k-points): 14 s on 4 vCPUs (Intel Xeon).", "r²SCAN single point, 2 runs (6 atoms): 4 s (75 k-points) and 7 s (243 k-points) on 4 vCPUs (AMD EPYC).", "r²SCAN single point with band energies, 2 runs (6 atoms, 147 k-points): 8 s (bands at 10 k-points) and 9 s (bands at 67 k-points) on 4 vCPUs (AMD EPYC).", "r²SCAN+SOC single point with band energies, 2 runs (6 atoms, 72 k-points): 16 s (with a search for the band edges over many further k-points) and 17 s (bands at 9 k-points) on 4 vCPUs (Intel Xeon 6975P-C).", "r²SCAN single point with band energies, 2 runs (6 atoms): 4 s (147 k-points, bands at 2 k-points) and 9 s (72 k-points, bands at 9 k-points) on 4 vCPUs (Intel Xeon 6975P-C).", "Together these used 1.8 vCPU-hours."]}}